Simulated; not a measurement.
{"formula": "Mg2GaSbO6", "space_group": "R3", "property": "lattice thermal conductivity", "of": {"temperature_K": 600}, "method": {"name": "the phonons' Boltzmann equation with three-phonon, four-phonon and isotope scattering, and wave-like tunnelling between branches, on forces from r²SCAN", "program": "The DFT code, phono3py 4.13 and FourPhonon 1.3, with our own scripts for the force constants", "known_error": "In our test of r²SCAN near 300 K on 44 crystals that are bonded in three dimensions, it lay typically 13% above single crystals' measured values and 50% above polycrystals', and one in ten was off by a factor of 2."}, "notes": ["The crystal is taken as perfectly ordered, and any mixing of its elements on one kind of site, as in a solid solution, would usually lower the conductivity, and greatly if their masses differ widely.", "The conductivity is a mean over directions, for the perfect lattice as it is at 0 K, whether or not that survives to this temperature.", "The force constants were fitted to the forces in 142 randomly displaced supercells, with Born charges found by perturbation theory with r²SCAN.", "The strongest bonds set the cubic forces' share, which says little of a loosely held atom.", "The carriers' medians are weighted by the heat that each mode carries, and that of the free path needn't be the product of the other two. These medians follow whichever modes still carry the heat, so more scattering can raise them.", "Branches are counted from the lowest at each wavevector.", "The phonons' mesh has 1,089 wavevectors, and a listed mode's share of the heat is that of all its equivalent wavevectors together. The modes nearest Γ also stand for the longer waves that the mesh misses, so their shares, and those of the lowest frequencies, depend on the mesh.", "Tunnelling between branches is in the conductivity, and is left out of the shares of the heat and of the medians.", "An element's sites are numbered in the order in which the structure lists them.", "Wavevectors q are in the reciprocal axes of the conventional cell.", "The values leave out spin–orbit coupling.", "The remaining notes are on the crystal's structure and ground state.", "The gap in r²SCAN is typically 20 to 30% too narrow, by our tests."], "values": {"conductivity_W_per_m_K": 5.7, "conductivity_by_axis_W_per_m_K": {"a": 5.4, "b": 5.4, "c": 6.1}, "isotopically_pure_conductivity_W_per_m_K": 5.7, "conductivity_in_100_nm_grains_W_per_m_K": 4.1, "conductivity_by_axis_within_one_100_nm_grain_W_per_m_K": {"a": 4.0, "b": 4.0, "c": 4.2}, "frequency_below_which_heat_is_carried_in_100_nm_grains_cm-1": {"50%": 101, "90%": 213}, "percent_of_heat_by_the_lowest_three_branches_in_100_nm_grains": 86, "lattice_thermal_diffusivity_mm2_per_s": 1.5, "isochoric_heat_capacity_MJ_per_m3_K": 3.66, "heat_carriers": {"median_free_path_nm": 27, "median_speed_km_per_s": 4.1, "median_lifetime_ps": 5.8, "percent_of_heat_capacity_that_carries_half_the_heat": 0.49}, "frequency_below_which_heat_is_carried_cm-1": {"50%": 80, "90%": 168}, "percent_of_heat_by_frequency_cm-1": {"0 to 50": 19, "50 to 100": 43, "100 to 150": 25, "150 to 200": 5, "200 to 250": 2, "250 to 300": 1, "300 to 350": 2, "over 350": 4}, "percent_of_heat_by_branch": {"1": 20, "2": 40, "3": 30, "4": 1, "5": 1, "6": 1, "7 to 30": 6}, "modes_that_carry_the_most_heat": [{"branch": 3, "at": "q = (1/11, 0, 0)", "equivalent_wavevectors": 6, "frequency_cm-1": 53, "speed_km_per_s": 7.7, "lifetime_ps": 20, "percent_of_heat": 8.2}, {"branch": 2, "at": "q = (1/11, 0, 1/3)", "equivalent_wavevectors": 6, "frequency_cm-1": 47, "speed_km_per_s": 4.4, "lifetime_ps": 44, "percent_of_heat": 6.0}, {"branch": 3, "at": "q = (0, 0, 1/3)", "equivalent_wavevectors": 2, "frequency_cm-1": 62, "speed_km_per_s": 7.4, "lifetime_ps": 28, "percent_of_heat": 4.8}, {"branch": 2, "at": "q = (1/11, 0, 0)", "equivalent_wavevectors": 6, "frequency_cm-1": 31, "speed_km_per_s": 4.5, "lifetime_ps": 28, "percent_of_heat": 4.0}, {"branch": 2, "at": "q = (0, 1/11, 1/3)", "equivalent_wavevectors": 6, "frequency_cm-1": 48, "speed_km_per_s": 4.4, "lifetime_ps": 23, "percent_of_heat": 3.2}, {"branch": 3, "at": "q = (1/11, 0, 1/3)", "equivalent_wavevectors": 6, "frequency_cm-1": 80, "speed_km_per_s": 7.2, "lifetime_ps": 6.4, "percent_of_heat": 2.3}, {"branch": 1, "at": "q = (0, 1/11, 1/3)", "equivalent_wavevectors": 6, "frequency_cm-1": 45, "speed_km_per_s": 4.3, "lifetime_ps": 15, "percent_of_heat": 1.9}, {"branch": 3, "at": "q = (1/11, 1/11, 0)", "equivalent_wavevectors": 6, "frequency_cm-1": 91, "speed_km_per_s": 7.2, "lifetime_ps": 6.4, "percent_of_heat": 1.9}], "heat_capacity_weighted_anharmonic_linewidth_percent_of_frequency": 2.8, "cubic_forces_at_classical_thermal_displacements_percent_of_harmonic": 20, "four_phonon_percent_of_heat_carrying_phonons_scattering": 8, "tunnelling_percent_of_conductivity": 10}, "structure": {"cell": {"a": 5.124, "c": 13.675}, "sites": [["Mg", "3a", 0, 0, 0], ["Mg", "3a", 0, 0, 0.497], ["Ga", "3a", 0, 0, 0.2114], ["Sb", "3a", 0, 0, 0.7055], ["O", "9b", 0.0425, 0.6858, 0.2749], ["O", "9b", 0.0426, 0.3545, 0.7745]], "relaxed_in": "r²SCAN", "starting_structure": "a calculated one, made by putting other elements into a structure from the Materials Project or the Crystallography Open Database and relaxing it with the learned potential PET-OMat"}, "ground_state": {"method": "r²SCAN", "program": "dft", "energy_above_hull_meV_per_atom": 28, "magnetic_order": "none"}, "notes_on_the_results": {"notes": ["The conductivity would be 9% higher without four-phonon scattering, and unchanged in the relaxation-time approximation.", "Our own correction for the longest sound waves, which phono3py's mesh samples poorly, gives 14% of the conductivity.", "The grains' walls are taken to scatter every phonon. The conductivity in grains includes 0.55 W/(m K) of tunnelling, which was calculated again with the walls' scattering added to the modes' widths. The values by axis within one grain include tunnelling.", "Tunnelling isn't calculated again for the mean values without four-phonon scattering and with one isotope of each element, but is held at 0.55 W/(m K).", "By the fitted force constants, the lowest optical mode at Γ is 200 cm⁻¹, moving the atoms mostly along c, with 56% of its kinetic energy on Ga, 22% on Mg (12% on Mg1) and 16% on Sb; and the lowest mode of the waves that double the cell, at q = (0, 0, 3/2), is 127 cm⁻¹, moving the atoms mostly perpendicular to c, with 53% of its kinetic energy on Sb, 25% on O (13% on O1 and 12% on O2), 12% on Mg (11% on Mg1) and 10% on Ga. A mode can be low because its atoms are heavy, so these shares needn't show which atom is held most loosely.", "A separate calculation of its harmonic spectrum, by frozen waves, found no imaginary mode at its own wavevectors."]}, "run_times": {"this_property": ["Drawing of randomly displaced supercells: 2 s on 4 vCPUs (Intel Xeon).", "r²SCAN single point, 124 runs: from 5 s (30 atoms, 9 k-points) to 28 s (40 atoms, 12 k-points) on 4 vCPUs, summing to 27 min.", "r²SCAN single point, 22 runs (50 atoms, 12 k-points): 9 to 13 s each on 16 vCPUs (AMD EPYC), summing to 4.0 min.", "r²SCAN DFPT permittivity and Born charges with their ground state (10 atoms, 98 k-points, further k-points of its own for the field's response): 12 s on 4 vCPUs (AMD EPYC).", "phono3py and FourPhonon, phonon Boltzmann transport with three-phonon scattering and randomly sampled four-phonon processes, after a fit of force constants to given forces (10 atoms, 1,089 three-phonon q-points): 6.1 min on 16 vCPUs (AMD EPYC).", "Together these used 4.5 vCPU-hours."]}}